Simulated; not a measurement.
{"series": "Crystals of M(iPr-amd)2Cl (iPr-amd is CC(C)N=C(C)[N-]C(C)C)", "what_changes": "the metal M, or the crystal's form", "about": "These values are gathered from the members' own records, and the series may have further members that aren't given here. A pair of members is compared in the methods that have both. The methods disagree on it if two put it in opposite orders, each by more than any stated margin, and it's otherwise too close to tell if one is within that margin. Signs are counted likewise. A percentage is null where the mean size is within the margin. Agreement between methods doesn't show that they're right.", "quantities": [{"quantity": "the static energy of sublimation, in kJ/mol", "methods_and_checks": ["Plane-wave PAW DFT in VASP 6.6.1, at 520 eV, without spin–orbit coupling. rev-vdW-DF2 relaxed the crystal, with its cell and in its starting symmetry unless a mode at Γ proved clearly unstable, and the free molecule. r²SCAN-D4, r²SCAN+rVV10 and, in all but the dearest crystals, PBE0-D4 are single points on those structures. The compound is taken to stay this crystal and to evaporate whole: melting, other crystal forms, the loss of a ligand and decomposition weren't calculated, so a value doesn't show that it can be sublimed. In a check against measurements, rev-vdW-DF2 met our marks for enthalpies and temperatures, but missed our mark for changes between like compounds. They're mostly halides, carbonyls, cyclopentadienyls and β-diketonates, with no amide or alkoxide. Some vibrations, single points and gases' shapes were redone after its first scores. On 69 measured crystals the enthalpy's mean error was 13% in rev-vdW-DF2, 13% in r²SCAN-D4, 19% in r²SCAN+rVV10 and 11% in PBE0-D4, with biases of +8%, +3%, +17% and +3%. Part of that is the measurements', as two of one compound differ by 13% on average, in the 39 that have several. In rev-vdW-DF2 the change between 92 like pairs was off by 14 kJ/mol (81% of its mean size), with the right sign in 40 of the 53 changes of 10 kJ/mol or more. On 29, the kelvins at which a measured pressure is reached were off by 8%, 12%, 8% and 12%, in that order of methods, and the pressures by a mean 1.0, 1.6, 1.0 and 1.7 powers of ten. For the 16 metal-organics, hypothetical packings included, log10 of the calculated pressure over the measured one averaged +1.2, +1.9, +0.1 and +2.4, and 9 M(acac)3's entropies of sublimation were 12 to 20% too high, which r²SCAN+rVV10's high enthalpies offset. Hypothetical packings were off by 24% in 25 enthalpies and 15% in 6 temperatures, in rev-vdW-DF2. The worst temperature, ZrBr4's, was off by -44%."], "members": [{"member": "Al(iPr-amd)2Cl in C2/c, hypothetical, packed as its analogue in COD 7005847", "rev-vdW-DF2": 142.2, "r²SCAN-D4": 125.8, "r²SCAN+rVV10": 146.3, "PBE0-D4": 117.9}, {"member": "Ga(iPr-amd)2Cl in C2/c, COD 7005847", "rev-vdW-DF2": 145.0, "r²SCAN-D4": 131.5, "r²SCAN+rVV10": 151.0, "PBE0-D4": 123.8}, {"member": "In(iPr-amd)2Cl in C2/c, COD 7043167", "rev-vdW-DF2": 145.1, "r²SCAN-D4": 129.1, "r²SCAN+rVV10": 149.4, "PBE0-D4": 122.7}], "agreement": {"margin": 2.0, "all methods": {"on_each_member's_sign": {"agree": 3, "disagree": 0}, "on_each_pair's_order": {"agree": 2, "disagree": 0, "too_close_to_tell": 1}}, "r²SCAN-D4 against rev-vdW-DF2": {"on_each_member's_sign": {"agree": 3, "disagree": 0}, "on_each_pair's_order": {"agree": 2, "disagree": 0, "too_close_to_tell": 1}, "mean_difference": -15.3, "mean_absolute_difference_as_percent_of_the_mean_size": 10.6, "mean_absolute_difference_in_changes_between_members_as_percent_of_their_mean_size": null}, "r²SCAN+rVV10 against rev-vdW-DF2": {"on_each_member's_sign": {"agree": 3, "disagree": 0}, "on_each_pair's_order": {"agree": 2, "disagree": 0, "too_close_to_tell": 1}, "mean_difference": 4.8, "mean_absolute_difference_as_percent_of_the_mean_size": 3.3, "mean_absolute_difference_in_changes_between_members_as_percent_of_their_mean_size": null}, "PBE0-D4 against rev-vdW-DF2": {"on_each_member's_sign": {"agree": 3, "disagree": 0}, "on_each_pair's_order": {"agree": 2, "disagree": 0, "too_close_to_tell": 1}, "mean_difference": -22.6, "mean_absolute_difference_as_percent_of_the_mean_size": 15.7, "mean_absolute_difference_in_changes_between_members_as_percent_of_their_mean_size": null}}}]}